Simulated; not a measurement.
{"formula": "Ca2Zn2Sn", "space_group": "Immm", "property": "Bader charges", "method": {"name": "r²SCAN, with Bader's analysis of the density", "program": "our DFT code", "known_error": "In our tests on over 100 crystals, our DFT code's and VASP's mean charges of an element differed by 0.01 e in the median, and by about 0.3 e at most, in perchlorates, where our DFT code's match a calculation with all the electrons."}, "notes": ["A Bader charge is not an oxidation state: in a salt it's usually smaller, and in an alloy it also counts how the atoms share the space.", "Our own script averages the atoms' charges, and gives any maximum of the density on a bond between two like atoms of a non-metal or metalloid to those atoms.", "Electrons between the atoms, as in an electride, count as an atom's unless the density has a maximum there.", "The values leave out spin–orbit coupling."], "caution": "The crystal's structure or ground state is in some doubt; see the notes after the results.", "values": {"mean_charges_e": {"Ca": 1.34, "Zn": -0.76, "Sn": -1.17}, "mean_basin_volumes_Å3": {"Ca": 15.7, "Zn": 25.6, "Sn": 37.5}}, "structure": {"cell": {"a": 4.412, "b": 5.78, "c": 9.425}, "sites": [["Ca", "4i", 0, 0, 0.2911], ["Zn", "4g", 0, 0.291, 0], ["Sn", "2b", 0, 0.5, 0.5]], "relaxed_in": "r²SCAN", "starting_structure": "a calculated one from the Alexandria database"}, "ground_state": {"method": "r²SCAN", "program": "our DFT code", "energy_above_hull_meV_per_atom": 90, "magnetic_order": "none"}, "notes_on_the_results": {"notes": ["The remaining notes are on the crystal's structure and ground state.", "Another structure of this formula, one from Alexandria in space group Cmmm, lies 25 meV per atom below the crystal."]}, "run_times": {"this_property": ["Our DFT code, r²SCAN single point with Bader charges (5 atoms, 784 k-points): 24 s on 4 vCPUs (Intel Xeon)."]}}